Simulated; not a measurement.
{"formula": "Ca3RuN3", "space_group": "P6_3/m", "property": "magnetic moments under pressure", "method": {"name": "r²SCAN, from cells of slightly less and more volume with the shape and atoms relaxed, at 0 K", "program": "dft", "known_error": "In our tests of r²SCAN on three strongly magnetic metals, the net moment's fall with pressure was within 12% of the measured one in two of them, but three times too small in YFe₂, and in 29 crystals whose d ln m/d ln V was 1 or more, another meta-GGA found no magnetic order in half, and typically differed by a factor of two in the rest."}, "notes": ["The remaining notes are on the crystal's structure and ground state.", "r²SCAN can give a metal moments that are too large, or that the real one lacks, and can choose the wrong order."], "caution": "The crystal's structure or ground state is in some doubt; see the notes after the results.", "structure": {"cell": {"a": 7.323, "c": 4.96}, "sites": [["Ca", "6h", 0.36, 0.097, 0.25], ["Ru", "2c", "1/3", "2/3", 0.25], ["N", "6h", 0.104, 0.7126, 0.25]], "relaxed_in": "r²SCAN", "starting_structure": "a calculated one, made by putting other elements into a structure from the Materials Project or the Crystallography Open Database and relaxing it with the learned potential PET-OMat"}, "values": {"log_moment_slope_with_log_volume": 1.64, "hydrostatic_bulk_modulus_GPa": 84.1}, "ground_state": {"method": "r²SCAN", "program": "dft", "energy_above_hull_meV_per_atom": 63, "magnetic_order": "antiferromagnetic"}, "notes_on_the_results": {"notes": ["With 2% less and more volume (steps of 0.02 in ln V), and the shape and atoms relaxed, in the same magnetic order, the pressure changes by +1.76 and −1.60 GPa, which is a bulk modulus of 84.1 GPa. Each 1% of volume changes a by 0.36% and c by 0.27%.", "The integral of the spin density's size, which is 0.23 μB per atom, changes by −3.47% when squeezed and by +3.08% when stretched, so d ln m/d ln V is 1.64.", "The remaining notes are on the crystal's structure and ground state.", "The crystal lies 63 meV per atom above another structure of this formula, one from Alexandria in space group Cmcm.", "In its magnetic order, a distortion strains the crystal by up to 0.4% and shifts atoms by up to 0.07 Å, which is averaged out in the structure that is given.", "The ground state leaves out spin–orbit coupling, which is strong on Ru, and can change or remove the moments, and with them the order and any gap."]}, "run_times": {"this_property": ["r²SCAN relaxation in a fixed cell, 9 runs (28 atoms, 192 k-points, spin-polarised): from 2.1 min (5 steps) to 4.8 min (9 steps) on 16 vCPUs (AMD EPYC), summing to 30 min."]}}